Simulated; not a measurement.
{"formula": "CdZnTeSe", "space_group": "R3m", "property": "electric field gradients and quadrupole couplings", "method": {"name": "r²SCAN+rVV10", "program": "dft", "known_error": "In our tests on 74 crystals, 83 quadrupole couplings of various elements lay typically 10% from the measured ones, and within 25% four times in five, though small ones can be far off."}, "notes": ["The gradients are for atoms at rest. Vzz is the tensor's principal value of largest size. A coupling is the size of eQVzz/h, for the isotope's tabulated quadrupole moment Q (Stone, IAEA, INDC(NDS)-0833, 2021).", "Spin–orbit coupling is left out, which can move the gradients at and beside Te. In our tests it moved some heavy elements' by next to nothing, and Bi's in Bi₂Se₃ by over half.", "The remaining notes are on the crystal's structure and ground state.", "Without spin–orbit coupling, a narrow gap in r²SCAN+rVV10 of a compound of Sb, Te, Hg or Tl can be too wide as well as too narrow.", "With spin–orbit coupling a gap in r²SCAN+rVV10 is usually too narrow, so it needn't be nearer the real one than the gap without."], "values": {"sites": {"Cd": {"Vzz_1e21_V_per_m2": 0.154, "asymmetry": 0.0}, "Zn": {"Vzz_1e21_V_per_m2": -0.74, "asymmetry": 0.0, "Vzz_axis": "along c (towards a neighbouring Se)", "isotope": "67Zn", "quadrupole_coupling_size_MHz": 2.17, "highest_NQR_line_MHz": 0.652}, "Te": {"Vzz_1e21_V_per_m2": 1.2, "asymmetry": 0.0}, "Se": {"Vzz_1e21_V_per_m2": 0.37, "asymmetry": 0.0}}}, "structure": {"cell": {"a": 4.308, "c": 21.078}, "sites": [["Cd", "3a", 0, 0, 0], ["Zn", "3a", 0, 0, 0.4918], ["Te", "3a", 0, 0, 0.8666], ["Se", "3a", 0, 0, 0.3761]], "relaxed_in": "r²SCAN+rVV10", "starting_structure": "a calculated one from the Alexandria database"}, "ground_state": {"method": "r²SCAN+rVV10", "program": "dft", "energy_above_hull_meV_per_atom": 32, "magnetic_order": "none"}, "run_times": {"this_property": ["r²SCAN+rVV10 single point with electric field gradients (4 atoms, 392 k-points): 11 s on 4 vCPUs (AMD EPYC)."]}}